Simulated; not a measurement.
{"formula": "MgNi14Ir", "space_group": "Amm2", "property": "plasma frequency and Fermi velocity", "method": {"name": "r²SCAN", "program": "The DFT code and BoltzTraP2 26.3.1", "known_error": "In our tests on 28 metals, its plasma frequencies missed the measured ones by 13% in the median and were mostly too high, most of all in the magnets Fe and FeSn, at 1.7 and 2.6 times the measured."}, "notes": ["BoltzTraP2 interpolated the bands from 3726 irreducible k-points. The sums over the Fermi surface are at 300 K, without spin–orbit coupling. The plasma frequency is Drude's, unscreened. All electrons are taken to have one mean free path λ, which isn't calculated. Correlations that make electrons heavier are left out.", "These are the figures of the magnetic order that is given, and can change much with that order.", "The remaining notes are on the crystal's structure and ground state.", "r²SCAN can give a metal moments that are too large, or that the real one lacks, and can choose the wrong order."], "values": {"plasma_frequency_eV": 4.16, "rms_fermi_velocity_1e5_m_per_s": 2.55, "resistivity_times_mean_free_path_1e-16_ohm_m2": 9.57, "lowest_plasma_frequency_eV": 3.82, "highest_plasma_frequency_eV": 4.41, "resistivity_times_mean_free_path_along_best_axis_1e-16_ohm_m2": 8.19, "resistivity_times_mean_free_path_along_worst_axis_1e-16_ohm_m2": 11.5, "spin_polarisation_of_current_percent": 45}, "structure": {"cell": {"a": 8.175, "b": 5.018, "c": 8.669}, "sites": [["Mg", "2a", 0, 0, 0], ["Ni", "2b", 0.5, 0, 0.1671], ["Ni", "2b", 0.5, 0, 0.666], ["Ni", "4c", 0.251, 0, 0.332], ["Ni", "4c", 0.257, 0, 0.832], ["Ni", "4d", 0, 0.2498, 0.2497], ["Ni", "4e", 0.5, 0.2478, 0.415], ["Ni", "8f", 0.2578, 0.2489, 0.5844], ["Ir", "2a", 0, 0, 0.4998]], "relaxed_in": "r²SCAN", "starting_structure": "a calculated one from the Alexandria database"}, "ground_state": {"method": "r²SCAN", "program": "dft", "energy_above_hull_meV_per_atom": 71, "magnetic_order": "ferromagnetic"}, "notes_on_the_results": {"notes": ["The plasma frequency is 4.41 eV along c, 4.23 along b and 3.82 along a, with a root mean square of 4.16.", "The resistivity times λ is 8.19 × 10⁻¹⁶ Ω m² along c, 9.57 along b and 11.5 along a, with a harmonic mean of 9.57.", "The mean plasma frequency is 3.54 eV for the majority spin and 2.18 eV for the minority spin, which add in squares. In these sums the two spins have 0.17 and 0.95 states per eV and atom, with root-mean-square velocities of 5.53 and 1.45 × 10⁵ m/s. With one relaxation time, the current's spin polarisation is 45%, in favour of the majority spin."]}, "run_times": {"this_property": ["r²SCAN single point with band energies, 33 runs (16 atoms, 1,200 k-points, spin-polarised): from 78 s (bands at 160 k-points) to 5.3 min (bands at 249 k-points) on 16 vCPUs, summing to 98 min.", "BoltzTraP2, band interpolation and Boltzmann transport, 4 runs (16 atoms, 33 bands): from 16 s (93 irreducible k-points) to 51 s (1,379 irreducible k-points) on 4 vCPUs (AMD EPYC), summing to 2.0 min.", "BoltzTraP2, band interpolation and Boltzmann transport (16 atoms, 33 bands, 3,726 irreducible k-points): 66 s on 32 vCPUs (AMD EPYC).", "Together these used 27 vCPU-hours."]}}